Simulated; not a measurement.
{"formula": "NdOCl", "space_group": "P4/nmm", "property": "lattice thermal conductivity", "of": {"temperature_K": 300}, "method": {"name": "the phonons' Boltzmann equation with three-phonon, four-phonon and isotope scattering, and wave-like tunnelling between branches, on forces from r²SCAN", "program": "Our DFT code, phono3py 4.13 and FourPhonon 1.3, with our own scripts for the force constants", "known_error": "In our test of r²SCAN near 300 K on 44 crystals that are bonded in three dimensions, it lay typically 13% above single crystals' measured values and 50% above polycrystals', and one in ten was off by a factor of 2."}, "notes": ["The conductivity is a mean over directions, for the perfect lattice as it is at 0 K, whether or not that survives to this temperature.", "The force constants were fitted to the forces in 108 randomly displaced supercells, with Born charges found by perturbation theory in our DFT code with r²SCAN.", "The strongest bonds set the cubic forces' share, which says little of a loosely held atom.", "The carriers' medians are weighted by the heat that each mode carries, and that of the free path needn't be the product of the other two. These medians follow whichever modes still carry the heat, so more scattering can raise them.", "The carriers' speed along a direction is only its part that way, and the figures that name no direction are of the mean.", "Branches are counted from the lowest at each wavevector.", "The phonons' mesh has 2,025 wavevectors, and a listed mode's share of the heat is that of all its equivalent wavevectors together. The modes nearest Γ also stand for the longer waves that the mesh misses, so their shares, and those of the lowest frequencies, depend on the mesh.", "Tunnelling between branches is in the conductivity, and is left out of the shares of the heat and of the medians.", "The grains' walls are taken to scatter every phonon. The values by axis within one grain have the bulk crystal's tunnelling.", "The 4f levels of Nd, which scatter phonons and hold heat in a real crystal, are left out.", "Wavevectors q are in the reciprocal axes of the conventional cell.", "Our tests of these vibrations against measurement had no crystal with a partly filled 4f shell in the core.", "The remaining notes are on the crystal's structure and ground state.", "Nd is calculated as trivalent, with its 4f electrons held in the core, so their moment and levels are left out. Its PAW file is pslibrary's, regenerated with an added f projector that was set by agreement with VASP.", "The gap in r²SCAN is usually too narrow, but the 4f levels that are left out, above all Pr's and Tb's, can really lie inside a wide gap, and make the real one narrower still."], "values": {"conductivity_W_per_m_K": 5.9, "conductivity_by_axis_W_per_m_K": {"a": 7.8, "b": 7.8, "c": 2.1}, "isotopically_pure_conductivity_W_per_m_K": 6.0, "conductivity_in_100_nm_grains_W_per_m_K": 4.6, "conductivity_by_axis_within_one_100_nm_grain_W_per_m_K": {"a": 6.2, "b": 6.2, "c": 1.5}, "frequency_below_which_heat_is_carried_in_100_nm_grains_cm-1": {"50%": 101, "90%": 410}, "percent_of_heat_by_the_lowest_three_branches_in_100_nm_grains": 52, "lattice_thermal_diffusivity_mm2_per_s": 3.0, "isochoric_heat_capacity_MJ_per_m3_K": 1.95, "heat_carriers": {"median_free_path_nm": 11, "median_speed_km_per_s": 2.5, "median_lifetime_ps": 5.1, "percent_of_heat_capacity_that_carries_half_the_heat": 5.4}, "heat_carriers_along_the_best_direction": {"median_speed_km_per_s": 2.1, "median_lifetime_ps": 4.8, "percent_of_heat_capacity_that_carries_half_the_heat": 3.7}, "heat_carriers_along_the_worst_direction": {"median_speed_km_per_s": 1.7, "median_lifetime_ps": 9.6, "percent_of_heat_capacity_that_carries_half_the_heat": 0.5}, "frequency_below_which_heat_is_carried_cm-1": {"50%": 84, "90%": 401}, "percent_of_heat_by_frequency_cm-1": {"0 to 50": 28, "50 to 100": 31, "100 to 150": 13, "150 to 200": 8, "200 to 250": 0, "250 to 300": 0, "300 to 350": 1, "350 to 400": 8, "400 to 450": 8, "over 450": 2}, "percent_of_heat_by_branch": {"1": 17, "2": 25, "3": 19, "4": 1, "5": 3, "6": 4, "7 to 18": 31}, "modes_that_carry_the_most_heat": [{"branch": 3, "at": "q = (1/15, 0, 0)", "equivalent_wavevectors": 4, "frequency_cm-1": 28, "speed_km_per_s": 5.0, "lifetime_ps": 57, "percent_of_heat": 3.4}, {"branch": 2, "at": "q = (1/15, 1/15, 0)", "equivalent_wavevectors": 4, "frequency_cm-1": 23, "speed_km_per_s": 3.0, "lifetime_ps": 140, "percent_of_heat": 2.5}, {"branch": 1, "at": "q = (1/15, 0, 1/9)", "equivalent_wavevectors": 8, "frequency_cm-1": 18, "speed_km_per_s": 2.3, "lifetime_ps": 79, "percent_of_heat": 1.7}, {"branch": 3, "at": "q = (1/15, 0, 1/9)", "equivalent_wavevectors": 8, "frequency_cm-1": 36, "speed_km_per_s": 4.5, "lifetime_ps": 15, "percent_of_heat": 1.2}, {"branch": 3, "at": "q = (0, 0, 1/9)", "equivalent_wavevectors": 2, "frequency_cm-1": 23, "speed_km_per_s": 4.1, "lifetime_ps": 62, "percent_of_heat": 1.2}, {"branch": 2, "at": "q = (1/15, 0, 0)", "equivalent_wavevectors": 4, "frequency_cm-1": 18, "speed_km_per_s": 3.2, "lifetime_ps": 48, "percent_of_heat": 1.2}, {"branch": 2, "at": "q = (1/15, 1/15, 1/9)", "equivalent_wavevectors": 8, "frequency_cm-1": 27, "speed_km_per_s": 2.8, "lifetime_ps": 40, "percent_of_heat": 1.1}, {"branch": 2, "at": "q = (2/15, 1/15, 1/9)", "equivalent_wavevectors": 16, "frequency_cm-1": 40, "speed_km_per_s": 2.9, "lifetime_ps": 20, "percent_of_heat": 1.0}], "heat_capacity_weighted_anharmonic_linewidth_percent_of_frequency": 2.0, "cubic_forces_at_classical_thermal_displacements_percent_of_harmonic": 14, "four_phonon_percent_of_heat_carrying_phonons_scattering": 10, "tunnelling_percent_of_conductivity": 2}, "structure": {"origin_choice": 2, "cell": {"a": 4.051, "c": 6.805}, "sites": [["Nd", "2c", 0.25, 0.25, 0.1739], ["O", "2a", 0.75, 0.25, 0], ["Cl", "2c", 0.25, 0.25, 0.6284]], "relaxed_in": "r²SCAN", "starting_structure": "a measured one from the Crystallography Open Database"}, "ground_state": {"method": "r²SCAN", "program": "our DFT code", "energy_above_hull_meV_per_atom": 0, "magnetic_order_without_4f_moments": "none"}, "notes_on_the_results": {"notes": ["The conductivity would be 12% higher without four-phonon scattering, and 2% lower in the relaxation-time approximation.", "Our own correction for the longest sound waves, which phono3py's mesh samples poorly, gives 7% of the conductivity.", "By the fitted force constants, the lowest optical mode at Γ is 109 cm⁻¹, moving the atoms mostly perpendicular to c, with 81% of its kinetic energy on Cl and 18% on Nd; and the lowest mode of the waves that double the cell, at Z, is 41 cm⁻¹, moving the atoms mostly perpendicular to c, with 90% of its kinetic energy on Nd.", "A separate calculation of its harmonic spectrum, by frozen waves, found no imaginary mode at its own wavevectors."]}, "run_times": {"this_property": ["Drawing of randomly displaced supercells: 1 s on 4 vCPUs (AMD EPYC).", "Our DFT code, r²SCAN single point, 112 runs: from 7 s (18 atoms, 6 k-points) to 31 s (30 atoms, 12 k-points) on 4 vCPUs (AMD EPYC), summing to 29 min.", "Our DFT code, r²SCAN DFPT permittivity and Born charges with their ground state (6 atoms, 96 k-points, 384-point k-mesh for the field's response in a reduced basis, 864-point k-mesh for the sum of the electric susceptibility): 85 s on 4 vCPUs (AMD EPYC).", "phono3py and FourPhonon, phonon Boltzmann transport with three-phonon scattering and randomly sampled four-phonon processes, after a fit of force constants to given forces (6 atoms, 2,025 three-phonon q-points): 5.5 min on 16 vCPUs (AMD EPYC).", "Together these used 3.5 vCPU-hours."]}}